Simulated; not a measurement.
{"formula": "C13H10Br2N2", "space_group": "C2/c", "property": "band gap", "method": {"name": "HSE06, without phonons or spin–orbit coupling, but for the values that name the coupling", "program": "dft", "known_error": "In our tests on crystals of molecules or rare-gas atoms, HSE06's gap was 2 to 4.6 eV narrower than our G₀W₀'s and 3.8 narrower than one measured band gap, though 0.3 above one edge of absorption."}, "notes": ["Coordinates of k are in the reciprocal axes of the conventional cell."], "structure": {"cell": {"a": 12.76, "b": 10.516, "c": 9.149, "beta": 104.9}, "sites": [["C", "4e", 0, 0.0516, 0.25], ["C", "8f", 0.0283, 0.268, 0.5422], ["C", "8f", 0.0624, 0.1728, 0.7866], ["C", "8f", 0.0805, 0.2576, 0.9292], ["C", "8f", 0.0932, 0.0342, 0.8352], ["C", "8f", 0.106, 0.2224, 0.659], ["C", "8f", 0.2185, 0.2216, 0.6709], ["H", "8f", 0.0265, 0.1143, 0.1718], ["H", "8f", 0.0417, 0.3097, 0.4404], ["H", "8f", 0.1042, 0.0253, 0.9573], ["H", "8f", 0.143, 0.2219, 0.0249], ["H", "8f", 0.1712, 0.0086, 0.8147], ["N", "8f", 0.1882, 0.2826, 0.3096], ["Br", "8f", 0.1332, 0.4329, 0.9052]], "relaxed_in": "r²SCAN+rVV10", "starting_structure": "a measured one from the Crystallography Open Database"}, "values": {"band_gap_eV": 4.48, "gap_type": "direct", "valence_top_at": "zone-boundary point k = (1, 0, 0)", "conduction_bottom_at": "zone-boundary point k = (1, 0, 0)", "least_direct_gap_eV": 4.48, "band_gap_with_spin_orbit_eV": 4.42}, "ground_state": {"method": "r²SCAN+rVV10", "program": "dft", "energy_above_hull_meV_per_atom": 376, "band_gap_eV": 3.52, "magnetic_order": "none"}, "notes_on_the_results": {"notes": ["The gap with spin–orbit coupling is HSE06's, less the 0.06 eV that the coupling takes from the gap in r²SCAN on this structure.", "The remaining notes are on the crystal's structure and ground state.", "Its volume ends 6% smaller than in the measured structure from which it began. The calculation leaves out thermal and zero-point expansion."]}, "run_times": {"this_property": ["HSE06 single point with band energies (54 atoms, 12 k-points, bands at 3 k-points): 28 s on 16 vCPUs (AMD EPYC).", "r²SCAN single point, 2 runs (54 atoms): 7 s (18 k-points) and 14 s (75 k-points) on 16 vCPUs (AMD EPYC).", "r²SCAN single point with band energies, 2 runs (54 atoms, 18 k-points): 9 s (bands at 13 k-points) and 14 s (bands at 59 k-points) on 16 vCPUs (AMD EPYC).", "r²SCAN+SOC single point with band energies (54 atoms, 18 k-points, with a search for the band edges over many further k-points): 21 s on 16 vCPUs (AMD EPYC).", "Together these used 25 vCPU-minutes.", "Of these, the runs added for a study of the band edges with spin–orbit coupling (methods run: r²SCAN, r²SCAN+SOC) used 17 vCPU-minutes.", "A calculation may also rest on runs that weren't added for it."]}}